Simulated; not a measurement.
{"series": "C on P in InP", "what_changes": "the dopant's concentration, and with it the shape of its ordered array", "about": "These values are gathered from the members' own records, and the series may have further members that aren't given here. A pair of members is compared in the methods that have both. The methods disagree on it if two put it in opposite orders, each by more than any stated margin, and it's otherwise too close to tell if one is within that margin. Signs are counted likewise. A percentage is null where the mean size is within the margin. Agreement between methods doesn't show that they're right.", "quantities": [{"quantity": "free electrons for each dopant, with holes negative", "methods_and_checks": ["Plane-wave PAW calculations in VASP 6.6.1 (our patched build) of ordered supercells with the undoped lattice, on r²SCAN's structures (with rVV10 in a layered host), with no spin–orbit coupling. Our own script unfolds their bands onto the host's."], "members": [{"member": "1.56% of the P sites (3.1×10²⁰ cm⁻³)", "r²SCAN": -1.0, "TASK": -1.0, "LAK": -1.0}, {"member": "3.12% of the P sites (6.1×10²⁰ cm⁻³)", "HSE06": -1.0, "r²SCAN": -1.0, "TASK": -1.0, "LAK": -1.0}, {"member": "3.7% of the P sites (7.3×10²⁰ cm⁻³)", "HSE06": -1.0, "r²SCAN": -1.0, "TASK": -1.0, "LAK": -1.0}, {"member": "6.25% of the P sites (1.2×10²¹ cm⁻³)", "HSE06": -1.0, "r²SCAN": -1.0, "TASK": -1.0, "LAK": -1.0}], "agreement": {"margin": 0.15, "all methods": {"on_each_member's_sign": {"agree": 4, "disagree": 0}, "on_each_pair's_order": {"agree": 0, "disagree": 0, "too_close_to_tell": 6}}, "TASK against r²SCAN": {"on_each_member's_sign": {"agree": 4, "disagree": 0}, "on_each_pair's_order": {"agree": 0, "disagree": 0, "too_close_to_tell": 6}, "mean_difference": 0.0, "mean_absolute_difference_as_percent_of_the_mean_size": 0.0, "mean_absolute_difference_in_changes_between_members_as_percent_of_their_mean_size": null}, "LAK against r²SCAN": {"on_each_member's_sign": {"agree": 4, "disagree": 0}, "on_each_pair's_order": {"agree": 0, "disagree": 0, "too_close_to_tell": 6}, "mean_difference": 0.0, "mean_absolute_difference_as_percent_of_the_mean_size": 0.0, "mean_absolute_difference_in_changes_between_members_as_percent_of_their_mean_size": null}, "HSE06 against r²SCAN": {"on_each_member's_sign": {"agree": 3, "disagree": 0}, "on_each_pair's_order": {"agree": 0, "disagree": 0, "too_close_to_tell": 3}, "mean_difference": 0.0, "mean_absolute_difference_as_percent_of_the_mean_size": 0.0, "mean_absolute_difference_in_changes_between_members_as_percent_of_their_mean_size": null}}}, {"quantity": "the change in the gap between the host's band edges, at the undoped lattice, in eV", "methods_and_checks": ["Plane-wave PAW calculations in VASP 6.6.1 (our patched build) of ordered supercells with the undoped lattice, on r²SCAN's structures (with rVV10 in a layered host), with no spin–orbit coupling. Our own script unfolds their bands onto the host's. None of these functionals has the carriers' dynamical screening, which narrows a real doped crystal's gap, and only the hybrid has part of their exchange. The gap's narrowing by carriers missed our check: for Si in β-Ga₂O₃ and Zn in GaAs, HSE06 gave only about 12% of that inferred from measurements, and the meta-GGAs about 5%. For 11 isovalent dopants in tetrahedral hosts and In₂O₃, HSE06's change of gap, with the lattice free, always had the measured sign, and a median error of 0.02 eV, or 18% (15 to 34% in the meta-GGAs). It missed our check on the differences between one host's dopants. The array's shape matters. For 147 dopants in two shapes of cell, scaled to one concentration, r²SCAN's change of gap differed by a median of 0.012 eV (28% of it), and for one in ten by over 0.04 eV, or more than its own size. The edges are the host's own, at Γ and at Γ, and each is the mean of any states that the dopant splits, at one k-point of the cell. Its own states, a split-off one or another valley may lie further into the gap."], "members": [{"member": "1.56% of the P sites (3.1×10²⁰ cm⁻³)", "r²SCAN": -0.057, "TASK": -0.083, "LAK": -0.069}, {"member": "3.12% of the P sites (6.1×10²⁰ cm⁻³)", "HSE06": -0.124, "r²SCAN": -0.111, "TASK": -0.158, "LAK": -0.132}, {"member": "3.7% of the P sites (7.3×10²⁰ cm⁻³)", "HSE06": -0.162, "r²SCAN": -0.146, "TASK": -0.221, "LAK": -0.178}, {"member": "6.25% of the P sites (1.2×10²¹ cm⁻³)", "HSE06": -0.223, "r²SCAN": -0.197, "TASK": -0.262, "LAK": -0.232}], "agreement": {"margin": 0.01, "all methods": {"on_each_member's_sign": {"agree": 4, "disagree": 0}, "on_each_pair's_order": {"agree": 6, "disagree": 0}}, "TASK against r²SCAN": {"on_each_member's_sign": {"agree": 4, "disagree": 0}, "on_each_pair's_order": {"agree": 6, "disagree": 0}, "mean_difference": -0.0533, "mean_absolute_difference_as_percent_of_the_mean_size": 41.7, "mean_absolute_difference_in_changes_between_members_as_percent_of_their_mean_size": 36.3}, "LAK against r²SCAN": {"on_each_member's_sign": {"agree": 4, "disagree": 0}, "on_each_pair's_order": {"agree": 6, "disagree": 0}, "mean_difference": -0.025, "mean_absolute_difference_as_percent_of_the_mean_size": 19.6, "mean_absolute_difference_in_changes_between_members_as_percent_of_their_mean_size": 17.6}, "HSE06 against r²SCAN": {"on_each_member's_sign": {"agree": 3, "disagree": 0}, "on_each_pair's_order": {"agree": 3, "disagree": 0}, "mean_difference": -0.0183, "mean_absolute_difference_as_percent_of_the_mean_size": 12.1, "mean_absolute_difference_in_changes_between_members_as_percent_of_their_mean_size": 15.1}}}, {"quantity": "the change in the gap once the lattice is free, in eV", "methods_and_checks": ["Plane-wave PAW calculations in VASP 6.6.1 (our patched build) of ordered supercells with the undoped lattice, on r²SCAN's structures (with rVV10 in a layered host), with no spin–orbit coupling. Our own script unfolds their bands onto the host's. None of these functionals has the carriers' dynamical screening, which narrows a real doped crystal's gap, and only the hybrid has part of their exchange. The gap's narrowing by carriers missed our check: for Si in β-Ga₂O₃ and Zn in GaAs, HSE06 gave only about 12% of that inferred from measurements, and the meta-GGAs about 5%. For 11 isovalent dopants in tetrahedral hosts and In₂O₃, HSE06's change of gap, with the lattice free, always had the measured sign, and a median error of 0.02 eV, or 18% (15 to 34% in the meta-GGAs). It missed our check on the differences between one host's dopants. The array's shape matters. For 147 dopants in two shapes of cell, scaled to one concentration, r²SCAN's change of gap differed by a median of 0.012 eV (28% of it), and for one in ten by over 0.04 eV, or more than its own size. The edges are the host's own, at Γ and at Γ, and each is the mean of any states that the dopant splits, at one k-point of the cell. Its own states, a split-off one or another valley may lie further into the gap. To that is added the undoped host's change of gap, in r²SCAN, under the strain that would free the doped cell."], "members": [{"member": "1.56% of the P sites (3.1×10²⁰ cm⁻³)", "r²SCAN": -0.019, "TASK": -0.045, "LAK": -0.031}, {"member": "3.12% of the P sites (6.1×10²⁰ cm⁻³)", "HSE06": -0.047, "r²SCAN": -0.033, "TASK": -0.081, "LAK": -0.055}, {"member": "3.7% of the P sites (7.3×10²⁰ cm⁻³)", "HSE06": -0.072, "r²SCAN": -0.056, "TASK": -0.131, "LAK": -0.087}, {"member": "6.25% of the P sites (1.2×10²¹ cm⁻³)", "HSE06": -0.071, "r²SCAN": -0.044, "TASK": -0.109, "LAK": -0.079}], "agreement": {"margin": 0.01, "all methods": {"on_each_member's_sign": {"agree": 4, "disagree": 0}, "on_each_pair's_order": {"agree": 5, "disagree": 0, "too_close_to_tell": 1}}, "TASK against r²SCAN": {"on_each_member's_sign": {"agree": 4, "disagree": 0}, "on_each_pair's_order": {"agree": 6, "disagree": 0}, "mean_difference": -0.0535, "mean_absolute_difference_as_percent_of_the_mean_size": 140.8, "mean_absolute_difference_in_changes_between_members_as_percent_of_their_mean_size": 134.4}, "LAK against r²SCAN": {"on_each_member's_sign": {"agree": 4, "disagree": 0}, "on_each_pair's_order": {"agree": 5, "disagree": 0, "too_close_to_tell": 1}, "mean_difference": -0.025, "mean_absolute_difference_as_percent_of_the_mean_size": 65.8, "mean_absolute_difference_in_changes_between_members_as_percent_of_their_mean_size": 63.9}, "HSE06 against r²SCAN": {"on_each_member's_sign": {"agree": 3, "disagree": 0}, "on_each_pair's_order": {"agree": 2, "disagree": 0, "too_close_to_tell": 1}, "mean_difference": -0.019, "mean_absolute_difference_as_percent_of_the_mean_size": 42.9, "mean_absolute_difference_in_changes_between_members_as_percent_of_their_mean_size": 56.5}}}, {"quantity": "the Fermi level's depth into the valence band, in eV", "methods_and_checks": ["Plane-wave PAW calculations in VASP 6.6.1 (our patched build) of ordered supercells with the undoped lattice, on r²SCAN's structures (with rVV10 in a layered host), with no spin–orbit coupling. Our own script unfolds their bands onto the host's. The rise of the absorption edge, or of the Fermi level over the valence edge, missed our check: for 10 donors in oxides and GaN, HSE06's was always above the measured one, by a median of 0.24 eV, or 82%, and the meta-GGAs' by 0.23 to 0.29 eV. It had the right order in 39 of the 41 pairs of one lab's samples that differ by over 0.05 eV. Between two shapes of cell, for 120 donors and acceptors in r²SCAN, the dopant's effect on the Fermi level differed by a median of 0.006 eV (2% of its depth), and for one in ten by over 0.04 eV (9%). Its effect on the mass differed by under 4% of the mass for nine in ten."], "members": [{"member": "1.56% of the P sites (3.1×10²⁰ cm⁻³)", "r²SCAN": 0.109, "TASK": 0.113, "LAK": 0.102}, {"member": "3.12% of the P sites (6.1×10²⁰ cm⁻³)", "HSE06": 0.179, "r²SCAN": 0.169, "TASK": 0.176, "LAK": 0.159}, {"member": "3.7% of the P sites (7.3×10²⁰ cm⁻³)", "HSE06": 0.202, "r²SCAN": 0.187, "TASK": 0.196, "LAK": 0.177}, {"member": "6.25% of the P sites (1.2×10²¹ cm⁻³)", "HSE06": 0.279, "r²SCAN": 0.26, "TASK": 0.272, "LAK": 0.246}], "agreement": {"margin": 0.03, "all methods": {"on_each_member's_sign": {"agree": 4, "disagree": 0}, "on_each_pair's_order": {"agree": 5, "disagree": 0, "too_close_to_tell": 1}}, "TASK against r²SCAN": {"on_each_member's_sign": {"agree": 4, "disagree": 0}, "on_each_pair's_order": {"agree": 5, "disagree": 0, "too_close_to_tell": 1}, "mean_difference": 0.008, "mean_absolute_difference_as_percent_of_the_mean_size": 4.4, "mean_absolute_difference_in_changes_between_members_as_percent_of_their_mean_size": 5.5}, "LAK against r²SCAN": {"on_each_member's_sign": {"agree": 4, "disagree": 0}, "on_each_pair's_order": {"agree": 5, "disagree": 0, "too_close_to_tell": 1}, "mean_difference": -0.0103, "mean_absolute_difference_as_percent_of_the_mean_size": 5.7, "mean_absolute_difference_in_changes_between_members_as_percent_of_their_mean_size": 4.5}, "HSE06 against r²SCAN": {"on_each_member's_sign": {"agree": 3, "disagree": 0}, "on_each_pair's_order": {"agree": 2, "disagree": 0, "too_close_to_tell": 1}, "mean_difference": 0.0147, "mean_absolute_difference_as_percent_of_the_mean_size": 7.1, "mean_absolute_difference_in_changes_between_members_as_percent_of_their_mean_size": 9.9}}}, {"quantity": "the holes' optical mass, in free electron masses", "methods_and_checks": ["Plane-wave PAW calculations in VASP 6.6.1 (our patched build) of ordered supercells with the undoped lattice, on r²SCAN's structures (with rVV10 in a layered host), with no spin–orbit coupling. Our own script unfolds their bands onto the host's. The masses missed our check against measured plasma energies: for 10 pairs of host and dopant, HSE06's median error was 32%, and the meta-GGAs' 19 to 34%. In HSE06, Mo in In₂O₃ got no mass, and counts as a miss. P in Ge was within 1%, Sn in In₂O₃ about 10% too light, C in GaAs 45% too heavy, and Nb in SrTiO₃ 65% too light. Two labs' masses for Al in ZnO themselves differ by a factor of 1.8. Between two shapes of cell, for 120 donors and acceptors in r²SCAN, the dopant's effect on the Fermi level differed by a median of 0.006 eV (2% of its depth), and for one in ten by over 0.04 eV (9%). Its effect on the mass differed by under 4% of the mass for nine in ten."], "members": [{"member": "1.56% of the P sites (3.1×10²⁰ cm⁻³)", "r²SCAN": 0.494, "TASK": 0.485, "LAK": 0.538}, {"member": "3.12% of the P sites (6.1×10²⁰ cm⁻³)", "HSE06": 0.495, "r²SCAN": 0.515, "TASK": 0.501, "LAK": 0.556}, {"member": "3.7% of the P sites (7.3×10²⁰ cm⁻³)", "HSE06": 0.498, "r²SCAN": 0.521, "TASK": 0.505, "LAK": 0.561}, {"member": "6.25% of the P sites (1.2×10²¹ cm⁻³)", "HSE06": 0.528, "r²SCAN": 0.552, "TASK": 0.531, "LAK": 0.587}], "agreement": {"margin": 0.04, "all methods": {"on_each_member's_sign": {"agree": 4, "disagree": 0}, "on_each_pair's_order": {"agree": 1, "disagree": 0, "too_close_to_tell": 5}}, "TASK against r²SCAN": {"on_each_member's_sign": {"agree": 4, "disagree": 0}, "on_each_pair's_order": {"agree": 1, "disagree": 0, "too_close_to_tell": 5}, "mean_difference": -0.015, "mean_absolute_difference_as_percent_of_the_mean_size": 2.9, "mean_absolute_difference_in_changes_between_members_as_percent_of_their_mean_size": null}, "LAK against r²SCAN": {"on_each_member's_sign": {"agree": 4, "disagree": 0}, "on_each_pair's_order": {"agree": 1, "disagree": 0, "too_close_to_tell": 5}, "mean_difference": 0.04, "mean_absolute_difference_as_percent_of_the_mean_size": 7.7, "mean_absolute_difference_in_changes_between_members_as_percent_of_their_mean_size": null}, "HSE06 against r²SCAN": {"on_each_member's_sign": {"agree": 3, "disagree": 0}, "on_each_pair's_order": {"agree": 0, "disagree": 0, "too_close_to_tell": 3}, "mean_difference": -0.0223, "mean_absolute_difference_as_percent_of_the_mean_size": 4.2, "mean_absolute_difference_in_changes_between_members_as_percent_of_their_mean_size": null}}}, {"quantity": "the holes' optical mass over that of the undoped host's rigid bands with as many, less one, in %", "methods_and_checks": ["Plane-wave PAW calculations in VASP 6.6.1 (our patched build) of ordered supercells with the undoped lattice, on r²SCAN's structures (with rVV10 in a layered host), with no spin–orbit coupling. Our own script unfolds their bands onto the host's. Between two shapes of cell, for 120 donors and acceptors in r²SCAN, the dopant's effect on the Fermi level differed by a median of 0.006 eV (2% of its depth), and for one in ten by over 0.04 eV (9%). Its effect on the mass differed by under 4% of the mass for nine in ten."], "members": [{"member": "1.56% of the P sites (3.1×10²⁰ cm⁻³)", "r²SCAN": 2.0, "TASK": 2.0, "LAK": 2.0}, {"member": "3.12% of the P sites (6.1×10²⁰ cm⁻³)", "HSE06": 2.0, "r²SCAN": 3.0, "TASK": 2.0, "LAK": 3.0}, {"member": "3.7% of the P sites (7.3×10²⁰ cm⁻³)", "HSE06": 1.0, "r²SCAN": 3.0, "TASK": 3.0, "LAK": 3.0}, {"member": "6.25% of the P sites (1.2×10²¹ cm⁻³)", "HSE06": 2.0, "r²SCAN": 3.0, "TASK": 3.0, "LAK": 3.0}], "agreement": {"margin": 8.0, "all methods": {"on_each_member's_sign": {"agree": 0, "disagree": 0, "too_close_to_tell": 4}, "on_each_pair's_order": {"agree": 0, "disagree": 0, "too_close_to_tell": 6}}, "TASK against r²SCAN": {"on_each_member's_sign": {"agree": 0, "disagree": 0, "too_close_to_tell": 4}, "on_each_pair's_order": {"agree": 0, "disagree": 0, "too_close_to_tell": 6}, "mean_difference": -0.25, "mean_absolute_difference_as_percent_of_the_mean_size": null, "mean_absolute_difference_in_changes_between_members_as_percent_of_their_mean_size": null}, "LAK against r²SCAN": {"on_each_member's_sign": {"agree": 0, "disagree": 0, "too_close_to_tell": 4}, "on_each_pair's_order": {"agree": 0, "disagree": 0, "too_close_to_tell": 6}, "mean_difference": 0.0, "mean_absolute_difference_as_percent_of_the_mean_size": null, "mean_absolute_difference_in_changes_between_members_as_percent_of_their_mean_size": null}, "HSE06 against r²SCAN": {"on_each_member's_sign": {"agree": 0, "disagree": 0, "too_close_to_tell": 3}, "on_each_pair's_order": {"agree": 0, "disagree": 0, "too_close_to_tell": 3}, "mean_difference": -1.33, "mean_absolute_difference_as_percent_of_the_mean_size": null, "mean_absolute_difference_in_changes_between_members_as_percent_of_their_mean_size": null}}}, {"quantity": "the rise of the vertical absorption edge with holes, at the undoped lattice, in eV", "methods_and_checks": ["Plane-wave PAW calculations in VASP 6.6.1 (our patched build) of ordered supercells with the undoped lattice, on r²SCAN's structures (with rVV10 in a layered host), with no spin–orbit coupling. Our own script unfolds their bands onto the host's. None of these functionals has the carriers' dynamical screening, which narrows a real doped crystal's gap, and only the hybrid has part of their exchange. The rise of the absorption edge, or of the Fermi level over the valence edge, missed our check: for 10 donors in oxides and GaN, HSE06's was always above the measured one, by a median of 0.24 eV, or 82%, and the meta-GGAs' by 0.23 to 0.29 eV. It had the right order in 39 of the 41 pairs of one lab's samples that differ by over 0.05 eV."], "members": [{"member": "1.56% of the P sites (3.1×10²⁰ cm⁻³)", "r²SCAN": 0.144, "TASK": 0.116, "LAK": 0.115}, {"member": "3.12% of the P sites (6.1×10²⁰ cm⁻³)", "HSE06": 0.199, "r²SCAN": 0.199, "TASK": 0.149, "LAK": 0.154}, {"member": "3.7% of the P sites (7.3×10²⁰ cm⁻³)", "HSE06": 0.202, "r²SCAN": 0.199, "TASK": 0.121, "LAK": 0.141}, {"member": "6.25% of the P sites (1.2×10²¹ cm⁻³)", "HSE06": 0.277, "r²SCAN": 0.28, "TASK": 0.212, "LAK": 0.209}], "agreement": {"margin": 0.03, "all methods": {"on_each_member's_sign": {"agree": 4, "disagree": 0}, "on_each_pair's_order": {"agree": 4, "disagree": 0, "too_close_to_tell": 2}}, "TASK against r²SCAN": {"on_each_member's_sign": {"agree": 4, "disagree": 0}, "on_each_pair's_order": {"agree": 4, "disagree": 0, "too_close_to_tell": 2}, "mean_difference": -0.056, "mean_absolute_difference_as_percent_of_the_mean_size": 27.3, "mean_absolute_difference_in_changes_between_members_as_percent_of_their_mean_size": 41.2}, "LAK against r²SCAN": {"on_each_member's_sign": {"agree": 4, "disagree": 0}, "on_each_pair's_order": {"agree": 4, "disagree": 0, "too_close_to_tell": 2}, "mean_difference": -0.0508, "mean_absolute_difference_as_percent_of_the_mean_size": 24.7, "mean_absolute_difference_in_changes_between_members_as_percent_of_their_mean_size": 34.1}, "HSE06 against r²SCAN": {"on_each_member's_sign": {"agree": 3, "disagree": 0}, "on_each_pair's_order": {"agree": 2, "disagree": 0, "too_close_to_tell": 1}, "mean_difference": 0.0, "mean_absolute_difference_as_percent_of_the_mean_size": 0.9, "mean_absolute_difference_in_changes_between_members_as_percent_of_their_mean_size": 7.4}}}, {"quantity": "the lattice's mean linear strain over the dopants' density, in Å³", "methods_and_checks": ["r²SCAN in VASP 6.6.1 (our patched build): the stress of an ordered supercell, relaxed at the undoped lattice, over the host's stiffness. Against measured lattices, for 17 dopants in Si, Ge, diamond, GaAs, GaSb and two oxides, the median error in the strain over the dopants' density was 0.25 Å³, or 9%, with every sign right, which passed our check. In those oxides, Nb's in SrTiO₃ was 1% too large, and Sn's in In₂O₃ 37% too small. It has no layered host."], "members": [{"member": "1.56% of the P sites (3.1×10²⁰ cm⁻³)", "r²SCAN": -7.12}, {"member": "3.12% of the P sites (6.1×10²⁰ cm⁻³)", "r²SCAN": -7.19}, {"member": "3.7% of the P sites (7.3×10²⁰ cm⁻³)", "r²SCAN": -7.1}, {"member": "6.25% of the P sites (1.2×10²¹ cm⁻³)", "r²SCAN": -7.1}]}]}